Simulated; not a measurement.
{"material": "amorphous SiO₂/largely crystalline HfO₂ with an oxide layer of 75% Ti and 25% Bi", "family": "dipole layers between amorphous silica and largely crystalline hafnia", "design": {"dopant": "Ti", "codopant": "Bi", "share": 25}, "added_cations_1e14_per_cm2": {"Bi": 1.81, "Ti": 5.44}, "method": "Learned potentials made this structure. NEP89 quenched the two films, and PET-MAD relaxed them, and then, with every mass set to 25 u, melted the middle of the stack at 5000 K, held it at 3200 K for 4.5 ps, cooled it to 1400 K in 9 ps and then to 100 K, and relaxed it. r²SCAN at 500 eV (PAW, Γ point, dipole correction) then relaxed it for up to 12 steps, towards 0.12 eV/Å. Atoms tagged 0 stayed where the potentials put them, and those tagged 2 moved as one body. The undoped stacks' and crystalline oxides' values were calculated beforehand in the DFT code, with the same PAW files. A threshold shift is the vacuum step of a blank, which is the same stack with a layer of HfO₂, less this stack's.", "check_against_measurements": "This method missed its check: for six elements, differences between mean shifts were 0.32 V off, where 0.25 was allowed and predicting no change gives 0.44. That supports a large change's direction, and not its size. The other quantities are unchecked. No measured shift was compared for Bi. Measured with Ti alone, in other stacks: about +0.25 V for 1 nm of its oxide (Maeng et al., Applied Physics Letters 96, 082905, 2010).", "limits": "There is no silicon channel, gate metal or fixed charge, and the layer was put at the interface by hand. The potentials have no explicit long-range electrostatics. PET-MAD's energies favour large dipoles more than r²SCAN's do, so it probably exaggerates differences between layers. The slab's free faces can set its gap. The melt's height is fixed by an assumed volume for each oxide, which the added thickness mostly repeats.", "note": "This is one small glass. Its step scatters from glass to glass by 0.6 to 1.2 V, depending on the layer, so only the mean of many is a prediction. A state's shares are as the DFT code divides it among the atoms, and another division would give other shares.", "zero_of_the_shifts": "The blank only adds HfO₂ to HfO₂, which should shift nothing, yet its vacuum step lies 0.26 ± 0.05 V from that of the stack with no layer, for an unknown cause. So the zero of these shifts is unsure by about that much, and those from the blank were mostly more negative than the measured ones.", "threshold_shift_of_all_cells_V": {"mean": -0.28, "standard_error": 0.057, "cells": 126, "mean_from_the_stack_with_no_layer": -0.018}, "r2SCAN": {"vacuum_step_hafnia_less_silica_eV": -1.195, "slab_gap_eV": 2.895, "highest_filled_state_shares": {"O": 0.92, "Si": 0.01, "Hf": 0.04, "Ti": 0.0, "Bi": 0.04}, "lowest_empty_state_shares": {"O": 0.18, "Si": 0.0, "Hf": 0.03, "Ti": 0.79, "Bi": 0.0}, "threshold_shift_V": -0.729, "largest_force_left_eV_per_angstrom": 0.709, "dopants": {"Bi": {"effective_coordination_number": 3.93, "oxygen_bond_angstrom": 2.18, "share_of_its_oxygens_on_Si": 0.62, "share_of_its_oxygens_on_Hf": 0.38}, "Ti": {"effective_coordination_number": 4.45, "oxygen_bond_angstrom": 1.899, "share_of_its_oxygens_on_Si": 0.23, "share_of_its_oxygens_on_Hf": 0.77}}, "Si_O_Si_bridges": 41, "oxygens_on_one_Si": 14, "O_O_bonds": 0}, "structure_from_the_learned_potentials": {"cell_angstrom": [10.5, 10.5, 29.0], "elements": "O O O O O Si O Si O O O O Si O Si O Si O Si O O O O Si O Si Si Si O Si O O O Si O Si Si O Si Si O O Si O O Si O Si O O O O O O O Si Si O O O O Si O O O O O O Si O O Si O O O O Hf O Hf Hf Hf Hf O O O O O O O Hf O O O O O O Hf O Hf Hf O O O O O O Hf O O O O Hf O Hf O O O Hf O Hf O O O O Hf O O O O O Hf Hf Hf O O Hf Hf O O Hf O Hf Hf Hf O O O O Ti O Ti O Ti O O O O O Bi Ti O Ti O Ti O Bi O", "tags": "11101000101010011001111111101001000111111101001000110011101000000100001011211122222121222121112122121111212211212121222222112212221211111211211211111111111111111111111", "positions_angstrom": [[3.779, 1.97, 10.306], [2.484, 7.889, 10.241], [6.578, 7.134, 12.655], [7.817, 4.798, 8.205], [0.609, 0.286, 18.046], [1.522, 1.25, 6.454], [5.402, 3.393, 7.948], [4.64, 0.647, 6.586], [4.544, 8.795, 12.375], [2.52, 8.545, 5.634], [4.152, 4.662, 9.971], [1.077, 5.396, 6.935], [4.277, 0.602, 9.589], [9.558, 6.74, 8.166], [8.636, 4.002, 7.049], [9.438, 1.021, 9.391], [4.966, 7.339, 12.881], [3.071, 0.876, 6.34], [10.462, 2.067, 8.808], [4.549, 7.221, 14.434], [1.994, 6.66, 12.777], [7.732, 6.666, 10.25], [4.139, 0.884, 12.699], [0.311, 4.434, 10.8], [5.512, 9.6, 15.12], [1.475, 7.166, 11.291], [5.299, 8.107, 15.592], [1.106, 8.886, 6.352], [8.91, 2.697, 11.987], [4.436, 5.568, 5.953], [0.708, 10.421, 5.892], [0.662, 3.061, 9.988], [4.964, 9.688, 5.952], [10.241, 6.297, 6.747], [1.336, 2.779, 5.849], [5.185, 10.26, 12.203], [4.775, 4.736, 11.442], [6.622, 0.102, 12.802], [3.46, 2.12, 11.905], [9.897, 9.189, 12.723], [4.306, 6.148, 12.04], [9.369, 4.853, 10.197], [2.011, 4.146, 6.481], [0.308, 8.199, 11.764], [1.316, 8.785, 7.978], [4.153, 4.334, 8.433], [0.215, 10.244, 13.725], [5.995, 3.208, 6.424], [0.04, 7.7, 5.969], [4.352, 5.691, 7.574], [8.964, 8.324, 13.752], [8.478, 5.555, 12.83], [7.597, 3.036, 6.318], [9.241, 5.176, 6.08], [2.938, 10.245, 9.454], [0.416, 10.383, 15.368], [7.38, 6.025, 11.728], [9.753, 3.099, 7.79], [9.049, 10.068, 11.711], [5.626, 4.54, 5.559], [3.855, 8.33, 7.873], [4.02, 8.399, 6.244], [4.667, 7.1, 5.507], [5.421, 1.825, 5.82], [1.115, 1.322, 7.999], [5.366, 10.426, 10.578], [2.792, 3.655, 7.834], [5.012, 0.698, 8.17], [2.661, 8.774, 8.896], [3.067, 4.83, 5.439], [4.171, 3.527, 12.317], [8.626, 5.834, 9.135], [2.337, 2.751, 19.72], [6.023, 1.702, 16.051], [2.307, 1.861, 23.56], [2.397, 3.74, 14.556], [8.424, 6.73, 14.837], [1.663, 0.995, 15.462], [7.557, 8.258, 23.132], [2.305, 5.672, 22.037], [0.556, 8.259, 23.135], [0.557, 3.008, 23.135], [7.557, 6.785, 21.744], [9.351, 0.215, 19.832], [0.556, 9.51, 21.55], [9.62, 0.601, 16.049], [0.557, 1.537, 21.745], [5.808, 7.113, 23.559], [0.557, 4.26, 21.552], [3.651, 4.433, 16.102], [9.304, 9.552, 23.506], [0.882, 8.94, 15.898], [1.906, 8.204, 18.34], [6.678, 7.257, 15.864], [9.306, 1.861, 23.558], [9.196, 5.424, 19.9], [4.057, 8.258, 23.136], [7.556, 1.536, 21.744], [5.684, 6.706, 18.225], [5.806, 5.672, 22.037], [0.245, 5.756, 18.003], [2.35, 5.983, 15.661], [5.716, 2.928, 19.226], [9.269, 2.925, 19.545], [2.306, 7.112, 23.561], [9.553, 8.132, 19.365], [5.806, 0.423, 22.034], [9.306, 7.111, 23.56], [5.725, 5.425, 19.898], [4.484, 8.041, 17.008], [4.054, 4.258, 21.554], [0.603, 9.4, 19.465], [7.556, 9.509, 21.549], [0.927, 7.09, 16.58], [4.054, 9.508, 21.551], [3.572, 2.941, 17.447], [2.304, 9.553, 23.509], [2.306, 0.423, 22.035], [0.557, 6.786, 21.746], [9.306, 0.423, 22.034], [5.806, 1.862, 23.559], [5.806, 4.304, 23.511], [5.998, 0.178, 19.823], [7.444, 5.474, 17.978], [7.556, 3.008, 23.135], [4.057, 1.536, 21.746], [4.123, 5.407, 17.822], [4.056, 6.785, 21.748], [7.554, 4.259, 21.552], [2.303, 4.303, 23.512], [7.536, 4.014, 19.38], [9.307, 5.672, 22.036], [7.65, 9.567, 19.475], [2.417, 10.404, 19.768], [7.784, 2.892, 17.494], [2.25, 1.512, 18.187], [3.905, 4.138, 19.444], [9.306, 4.301, 23.508], [2.268, 5.294, 19.903], [5.796, 1.304, 18.032], [5.807, 9.554, 23.508], [0.53, 4.204, 19.372], [9.414, 1.52, 17.972], [4.056, 3.008, 23.136], [8.246, 4.727, 15.21], [10.284, 2.912, 14.463], [5.49, 4.397, 15.529], [7.285, 7.878, 18.551], [7.022, 3.443, 15.781], [0.028, 6.2, 14.768], [3.587, 9.064, 18.646], [7.609, 0.299, 17.856], [1.38, 5.416, 13.9], [4.713, 8.019, 19.453], [4.018, 0.275, 17.841], [0.615, 2.818, 17.797], [1.176, 5.788, 10.466], [0.427, 4.442, 12.467], [7.996, 1.115, 10.896], [1.384, 2.259, 14.125], [1.93, 2.058, 12.386], [8.92, 3.66, 13.453], [7.545, 2.574, 14.214], [8.938, 6.665, 18.384], [9.295, 7.284, 16.643], [7.262, 0.306, 14.86], [6.394, 4.74, 11.446]]}, "structure_after_r2SCAN": {"cell_angstrom": [10.5, 10.5, 29.0], "elements": "O O O O O Si O Si O O O O Si O Si O Si O Si O O O O Si O Si Si Si O Si O O O Si O Si Si O Si Si O O Si O O Si O Si O O O O O O O Si Si O O O O Si O O O O O O Si O O Si O O O O Hf O Hf Hf Hf Hf O O O O O O O Hf O O O O O O Hf O Hf Hf O O O O O O Hf O O O O Hf O Hf O O O Hf O Hf O O O O Hf O O O O O Hf Hf Hf O O Hf Hf O O Hf O Hf Hf Hf O O O O Ti O Ti O Ti O O O O O Bi Ti O Ti O Ti O Bi O", "tags": "11101000101010011001111111101001000111111101001000110011101000000100001011211122222121222121112122121111212211212121222222112212221211111211211211111111111111111111111", "positions_angstrom": [[3.907, 1.985, 10.309], [2.563, 7.79, 10.183], [6.588, 7.255, 12.491], [7.817, 4.798, 8.205], [0.675, -0.577, 17.857], [1.522, 1.25, 6.454], [5.402, 3.393, 7.948], [4.64, 0.647, 6.586], [4.398, 8.89, 12.439], [2.52, 8.545, 5.634], [4.131, 4.714, 9.957], [1.077, 5.396, 6.935], [4.297, 0.586, 9.59], [9.558, 6.74, 8.166], [8.636, 4.002, 7.049], [9.444, 0.984, 9.35], [4.999, 7.442, 12.843], [3.071, 0.876, 6.34], [10.462, 2.067, 8.808], [4.706, 7.302, 14.413], [2.011, 6.411, 12.717], [7.703, 6.629, 10.219], [4.513, 1.106, 12.728], [0.329, 4.361, 10.75], [5.848, 9.39, 15.822], [1.594, 7.008, 11.231], [5.589, 7.79, 15.692], [1.106, 8.886, 6.352], [8.662, 2.712, 11.75], [4.436, 5.568, 5.953], [0.708, 10.421, 5.892], [0.677, 2.987, 9.977], [4.964, 9.688, 5.952], [10.241, 6.297, 6.747], [1.336, 2.779, 5.849], [5.236, 10.251, 12.191], [4.695, 4.828, 11.437], [6.704, -0.321, 12.803], [3.536, 2.118, 11.895], [10.21, 9.034, 12.716], [4.302, 6.267, 12.0], [9.423, 4.866, 10.158], [2.011, 4.146, 6.481], [0.412, 8.065, 11.606], [1.316, 8.785, 7.978], [4.153, 4.334, 8.433], [0.77, 9.857, 13.717], [5.995, 3.208, 6.424], [0.04, 7.7, 5.969], [4.352, 5.691, 7.574], [9.306, 8.141, 13.733], [8.487, 5.504, 12.729], [7.597, 3.036, 6.318], [9.241, 5.176, 6.08], [2.949, 10.234, 9.495], [0.715, 9.729, 15.398], [7.342, 6.022, 11.708], [9.753, 3.099, 7.79], [9.422, 10.222, 12.01], [5.626, 4.54, 5.559], [3.855, 8.33, 7.873], [4.02, 8.399, 6.244], [4.667, 7.1, 5.507], [5.421, 1.825, 5.82], [1.115, 1.322, 7.999], [5.376, 10.382, 10.568], [2.792, 3.655, 7.834], [5.012, 0.698, 8.17], [2.661, 8.774, 8.896], [3.067, 4.83, 5.439], [3.902, 3.677, 12.286], [8.626, 5.834, 9.135], [2.436, 1.843, 19.454], [6.259, 1.38, 15.937], [2.346, 0.875, 23.329], [2.408, 3.066, 14.509], [8.728, 6.449, 14.669], [1.861, 0.422, 15.635], [7.596, 7.273, 22.902], [2.344, 4.686, 21.807], [0.596, 7.274, 22.905], [0.596, 2.022, 22.904], [7.596, 5.8, 21.514], [9.411, -0.719, 19.634], [0.595, 8.524, 21.32], [9.789, -0.136, 15.868], [0.596, 0.551, 21.515], [5.847, 6.128, 23.328], [0.596, 3.274, 21.322], [3.824, 3.679, 15.928], [9.344, 8.567, 23.276], [1.164, 8.239, 15.778], [2.114, 7.384, 18.256], [7.013, 7.006, 15.481], [9.345, 0.875, 23.328], [9.248, 4.512, 19.625], [4.096, 7.272, 22.906], [7.595, 0.55, 21.514], [5.718, 5.802, 18.144], [5.845, 4.686, 21.806], [0.381, 4.956, 17.781], [2.643, 5.364, 15.464], [5.873, 1.944, 18.835], [9.329, 1.992, 19.461], [2.345, 6.126, 23.331], [9.634, 7.214, 19.221], [5.844, -0.563, 21.804], [9.345, 6.126, 23.33], [5.825, 4.408, 19.692], [4.774, 7.302, 17.014], [4.093, 3.272, 21.323], [0.662, 8.518, 19.266], [7.595, 8.523, 21.319], [1.202, 6.379, 16.518], [4.093, 8.522, 21.321], [3.722, 2.076, 17.188], [2.343, 8.568, 23.279], [2.345, -0.563, 21.805], [0.596, 5.8, 21.515], [9.346, -0.562, 21.803], [5.845, 0.877, 23.329], [5.845, 3.318, 23.281], [5.908, -0.877, 19.508], [7.476, 4.625, 17.679], [7.595, 2.022, 22.905], [4.096, 0.55, 21.516], [4.111, 4.567, 17.702], [4.095, 5.799, 21.518], [7.593, 3.273, 21.321], [2.342, 3.317, 23.282], [7.632, 3.104, 19.119], [9.346, 4.687, 21.806], [7.676, 8.713, 19.23], [2.433, 9.535, 19.677], [8.267, 2.295, 17.202], [2.304, 0.671, 17.851], [3.987, 3.158, 19.215], [9.345, 3.316, 23.278], [2.342, 4.361, 19.69], [5.734, 0.322, 17.59], [5.846, 8.568, 23.278], [0.604, 3.356, 19.153], [9.509, 0.716, 17.853], [4.096, 2.022, 22.906], [8.472, 4.398, 14.984], [10.377, 2.263, 14.085], [5.661, 3.966, 15.462], [7.369, 7.004, 18.324], [7.312, 3.119, 15.751], [0.291, 5.662, 14.671], [3.76, 8.276, 18.825], [7.698, -0.391, 17.7], [1.635, 4.986, 13.766], [4.825, 6.992, 19.442], [3.934, -0.638, 17.688], [0.664, 2.019, 17.619], [1.282, 5.639, 10.408], [0.434, 4.187, 12.389], [8.099, 0.846, 10.904], [1.458, 1.545, 14.021], [2.053, 1.658, 12.277], [9.066, 3.385, 13.335], [7.79, 2.218, 14.174], [9.04, 5.839, 18.148], [9.571, 6.687, 16.556], [7.556, -0.008, 14.779], [6.304, 4.754, 11.516]]}, "run_times": ["melt and quench of 2 cells with the learned potential PET-MAD, 64 runs (167 atoms): 2,158 to 6,281 s each on 4 vCPUs (AMD EPYC, Intel Xeon).", "r²SCAN relaxation, 128 runs (167 atoms): 103 to 1,185 s each on 16 vCPUs (AMD EPYC, Intel Xeon).", "HSE06 single point, 4 runs (167 atoms): 488 to 725 s each on 16 vCPUs (AMD EPYC, Intel Xeon)."]}